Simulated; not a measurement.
{"formula": "KFe2S3", "space_group": "Cmcm", "property": "relaxed structure and formation energy", "method": {"name": "r²SCAN", "program": "dft", "known_error": "On compounds other than oxides and halides in our tests, it missed measured formation enthalpies by 0.06 eV per atom and volumes by 1.6% on average. Its competing phases and elements may have used any of our builds. Put on one zero, their energies agreed within 0.13 meV per atom in nine of ten, but about one magnetic run in fifty ended in another state."}, "notes": ["A learned potential took the relaxation's first steps, and DFT finished it. No distortion of lower symmetry was looked for, except any that an order of spins or orbitals brings, so the crystal may be unstable against one.", "The hull is built from a list of measured and predicted phases of these elements, in the same method. Most of those were relaxed by a learned potential and then loosely by DFT, which in a few left the potential's cell as it was.", "In our tests the cohesive energies of 22 transition metals missed by 0.4 eV per atom on average, and a compound carries its elements' errors in proportion.", "A label such as S1 counts that element's sites, in the structure's order.", "The formation energy is relative to bcc K, ferromagnetic bcc Fe and orthorhombic S₈.", "Our list of phases has no other structure of this formula, so none was compared.", "Its gap is called direct or indirect in the zone of the magnetic cell, which is twice as large as the crystal's primitive cell and folds its bands.", "r²SCAN can choose the wrong magnetic order, or give one to a crystal that really has none."], "caution": "Some of these results are doubtful; see the notes after them.", "values": {"formation_energy_eV_per_atom": -0.91, "energy_above_hull_meV_per_atom": 0, "cohesive_energy_eV_per_atom": 4.08, "band_gap_eV": 1.34, "gap_is_direct": false, "least_direct_gap_eV": 1.41, "density_g_per_cm3": 2.97, "volume_Å3_per_atom": 23.01, "magnetic_order": "antiferromagnetic", "kind_of_order_is_decided_in_this_method": true, "net_moment_μB_per_formula_unit": 0.0, "dimensions_of_bonding": 3, "is_polar": false, "nearest_neighbours_Å": {"Fe–S": 2.21, "K–S": 3.44}, "neighbours": {"K": "10 S at 3.44 to 3.74 Å", "Fe": "4 S (2 at 2.21 and 2 at 2.31 Å) and 3 Fe (1 at 2.67 and 2 at 2.73 Å) [FeS₄ tetrahedron, angles 105 to 115°]", "S1": "4 Fe at 2.31 Å and 2 K at 3.63 Å", "S2": "2 Fe at 2.21 Å (76° apart) and 4 K (2 at 3.44, 1 at 3.50 and 1 at 3.74 Å)"}, "shortest_distances_of_other_pairs_Å": {"K–Fe": 3.95}, "lowest_mixture_of_other_formulas": [{"formula": "KFeS2", "space_group": "C2/c", "share_of_atoms": 0.667, "formation_energy_eV_per_atom": -1.042, "structure_is_from": "the Materials Project"}, {"formula": "FeS", "space_group": "P4/nmm", "share_of_atoms": 0.333, "formation_energy_eV_per_atom": -0.55, "structure_is_from": "the Materials Project"}], "energy_above_that_mixture_meV_per_atom": -32}, "measured": ["Measured at an unlisted temperature: a = 9.041 Å, b = 11.030 Å and c = 5.418 Å (Mitchell et al., Journal of Solid State Chemistry, 2004; COD 9013453). The relaxed volume is 2.2% larger. In the measured cell, the relaxed fractional coordinates put every atom within 0.05 Å of its measured place.", "Measured: density 3.04 g/cm³ (rasvumite, from X-ray cell).", "Measured: density 3.029 g/cm³ (rasvumite, calculated from cell, X-ray).", "Measured: density 3.1 g/cm³ (rasvumite).", "Measured: volume 22.51 Å³/atom (diffraction).", "Measured: volume 22.56 Å³/atom (diffraction)."], "structure": {"cell": {"a": 9.016, "b": 11.21, "c": 5.464}, "sites": [["K", "4c", 0, 0.1709, 0.25], ["Fe", "8e", 0.352, 0, 0], ["S", "4c", 0, 0.6157, 0.25], ["S", "8g", 0.2199, 0.8877, 0.25]], "relaxed_in": "r²SCAN", "before_relaxation": {"source": "a measured one from the Crystallography Open Database", "space_group": "Cmcm", "cell": {"a": 9.041, "b": 11.03, "c": 5.418}, "sites": [["K", "4c", 0, 0.1744, 0.25], ["Fe", "8e", 0.3488, 0, 0], ["S", "4c", 0, 0.6159, 0.25], ["S", "8g", 0.2155, 0.8852, 0.25]]}}, "notes_on_the_results": {"notes": ["Through its 4 S, Fe shares edges with 3 Fe, and corners with 2 Fe (Fe–S–Fe 112°). That count leaves out K.", "Without a U, the gap in r²SCAN of a compound with moments on an open d shell can be several times too narrow."]}, "run_times": {"relaxation_and_ground_state": ["r²SCAN single point, 2 runs (12 atoms): 14 s (180 k-points, light settings) and 15 s (48 k-points, spin-polarised) on 4 vCPUs (AMD EPYC).", "r²SCAN single point, 28 runs (spin-polarised): from 7 s (12 atoms, 192 k-points, light settings) to 32 s (24 atoms, 96 k-points, light settings) on 16 vCPUs (AMD EPYC), summing to 7.2 min.", "r²SCAN relaxation, 8 runs: from 11 s (12 atoms, 180 k-points, 4 steps) to 48 s (24 atoms, 32 k-points, spin-polarised, 10 steps) on 16 vCPUs (AMD EPYC), summing to 3.1 min.", "r²SCAN single point, 4 runs (spin-polarised, light settings): from 17 s (12 atoms, 180 k-points) to 35 s (24 atoms, 90 k-points) on 16 vCPUs (AMD EPYC), summing to 1.8 min.", "r²SCAN single point with band energies, 3 runs (24 atoms, 64 k-points, spin-polarised): from 25 s (bands at 8 k-points) to 37 s (bands at 55 k-points) on 16 vCPUs (AMD EPYC), summing to 96 s.", "Together these used 3.7 vCPU-hours."]}}